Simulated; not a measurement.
{"formula": "CaAl4O7", "space_group": "C2/c", "property": "relaxed structure and ground state", "method": {"name": "r²SCAN", "program": "VASP 6.6.1", "in_general": "The crystal is relaxed with density functional theory in VASP, a plane-wave PAW code, using r²SCAN, a meta-GGA functional, with spin. DFT starts from a learned potential's guess (PET-MAD or PET-OMat) where that lies near the starting structure, and from the starting structure too where the guess goes far. A few collinear magnetic orders are tried wherever a moment survives, and the relaxation keeps the starting symmetry unless such an order lowers it. All this is at 0 K, for perfectly ordered crystals, without zero-point energy, spin–orbit coupling, a Hubbard U or long-range dispersion forces. VASP gives the energies, forces and stresses, and our own optimiser moves the atoms and the cell, with the stress corrected for the finite cutoff."}, "values": {"volume_Å3_per_atom": 12.4, "density_g_per_cm3": 2.9, "formation_energy_eV_per_atom": -3.332, "cohesive_energy_eV_per_atom": 6.34, "band_gap_eV": 4.78, "least_direct_gap_eV": 4.78, "magnetic_order": "none"}, "structure": {"cell": {"a": 12.842, "b": 8.872, "c": 5.448, "beta": 106.42}, "sites": [["Ca", "4e", 0, 0.1945, 0.25], ["Al", "8f", 0.1206, 0.4404, 0.7452], ["Al", "8f", 0.1631, 0.086, 0.8037], ["O", "4e", 0, 0.4683, 0.25], ["O", "8f", 0.1153, 0.0537, 0.0695], ["O", "8f", 0.1186, 0.2549, 0.6487], ["O", "8f", 0.193, 0.4435, 0.0813]], "relaxed_in": "r²SCAN", "starting_structure": "a measured one from the Crystallography Open Database", "before_relaxation": {"space_group": "C2/c", "cell": {"a": 12.886, "b": 8.883, "c": 5.442, "beta": 106.9}, "sites": [["Ca", "4e", 0, 0.1894, 0.25], ["Al", "8f", 0.1212, 0.4414, 0.7419], ["Al", "8f", 0.163, 0.0854, 0.8076], ["O", "4e", 0, 0.4714, 0.25], ["O", "8f", 0.1155, 0.0514, 0.0653], ["O", "8f", 0.1183, 0.2535, 0.6483], ["O", "8f", 0.1952, 0.443, 0.0829]]}}, "measured": ["Measured at 295 K: a = 12.886 Å, b = 8.883 Å, c = 5.442 Å and β = 106.90° (Personal communication to COD, 2012; COD 3500014). The relaxed volume is 0.1% smaller. In the measured cell, the relaxed fractional coordinates put every atom within 0.05 Å of its measured place."], "notes_on_the_results": {"notes": ["Relaxed CaAl₄O₇: space group C2/c, 24 atoms in the primitive cell, 12.40 Å³ per atom, 2.90 g/cm³", "Neighbours: Ca has 7 O (5 at 2.34 to 2.43 and 2 at 2.94 Å). Al1 and Al2 have 4 O at 1.73 to 1.80 Å [AlO₄ tetrahedron, angles 100 to 121°]. O1 and O3 have 2 Al at 1.73 to 1.75 Å (125 to 134° apart) and 1 Ca at 2.34 to 2.43 Å. O2 has 2 Al at 1.75 and 1.76 Å (126° apart) and 2 Ca at 2.35 and 2.94 Å. O4 has 3 Al (1 at 1.79 and 2 at 1.80 Å). The shortest Al–Al distance is 2.92 Å and Ca–Al 3.21 Å.", "Formation energy: −3.332 eV per atom, from fcc Ca (space group Fm-3m), fcc Al (space group Fm-3m) and O₂ molecules.", "Cohesive energy: 6.34 eV per atom, from free atoms. The elements' own are Ca 2.09, Al 3.60, O 2.81.", "Magnetism: no moments survive from a start with parallel spins.", "Band gap (r²SCAN): 4.78 eV, direct, at Γ."]}, "run_times": {"this_calculation": ["VASP, r²SCAN single point (24 atoms, 24 k-points, spin-polarised, light settings): 6.6 min on 4 vCPUs (Intel Xeon).", "VASP, r²SCAN single point (24 atoms, 75 k-points): 5.1 min on 16 vCPUs (AMD EPYC).", "The learned potential PET-OMat, finite-difference Hessian to precondition DFT's relaxation (24 atoms): 13 s on 4 vCPUs (AMD EPYC).", "VASP, r²SCAN relaxation (24 atoms, 24 k-points, 2 steps): 4.1 min on 16 vCPUs (AMD EPYC).", "VASP, r²SCAN single point with band energies (24 atoms, 36 k-points, bands at 83 k-points): 8.5 min on 16 vCPUs (AMD EPYC).", "Together these used 5.2 vCPU-hours."]}}